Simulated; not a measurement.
{"material": "amorphous SiO₂/largely crystalline HfO₂ with an oxide layer of 75% Pb and 25% Cs", "family": "dipole layers between amorphous silica and largely crystalline hafnia", "design": {"dopant": "Cs", "codopant": "Pb", "share": 75}, "added_cations_1e14_per_cm2": {"Cs": 1.81, "Pb": 5.44}, "method": "Learned potentials made this structure. NEP89 quenched the two films, and PET-MAD relaxed them, and then, with every mass set to 25 u, melted the middle of the stack at 5000 K, held it at 3200 K for 4.5 ps, cooled it to 1400 K in 9 ps and then to 100 K, and relaxed it. r²SCAN at 500 eV (PAW, Γ point, dipole correction) then relaxed it for up to 12 steps, towards 0.12 eV/Å. Atoms tagged 0 stayed where the potentials put them, and those tagged 2 moved as one body. The undoped stacks' and crystalline oxides' values were calculated beforehand in the DFT code, with the same PAW files. A threshold shift is the vacuum step of a blank, which is the same stack with a layer of HfO₂, less this stack's.", "check_against_measurements": "This method missed its check: for six elements, differences between mean shifts were 0.32 V off, where 0.25 was allowed and predicting no change gives 0.44. That supports a large change's direction, and not its size. The other quantities are unchecked. No measured shift was compared for Cs. No measured shift was compared for Pb.", "limits": "There is no silicon channel, gate metal or fixed charge, and the layer was put at the interface by hand. The potentials have no explicit long-range electrostatics. PET-MAD's energies favour large dipoles more than r²SCAN's do, so it probably exaggerates differences between layers. The slab's free faces can set its gap. The melt's height is fixed by an assumed volume for each oxide, which the added thickness mostly repeats.", "note": "This is one small glass. Its step scatters from glass to glass by 0.6 to 1.2 V, depending on the layer, so only the mean of many is a prediction. A state's shares are as the DFT code divides it among the atoms, and another division would give other shares.", "zero_of_the_shifts": "The blank only adds HfO₂ to HfO₂, which should shift nothing, yet its vacuum step lies 0.26 ± 0.05 V from that of the stack with no layer, for an unknown cause. So the zero of these shifts is unsure by about that much, and those from the blank were mostly more negative than the measured ones.", "threshold_shift_of_all_cells_V": {"mean": -1.32, "standard_error": 0.08, "cells": 127, "mean_from_the_stack_with_no_layer": -1.052}, "r2SCAN": {"vacuum_step_hafnia_less_silica_eV": -0.711, "slab_gap_eV": 3.95, "highest_filled_state_shares": {"Si": 0.01, "O": 0.75, "Hf": 0.03, "Pb": 0.21, "Cs": 0.01}, "lowest_empty_state_shares": {"Si": 0.01, "O": 0.35, "Hf": 0.12, "Pb": 0.45, "Cs": 0.06}, "threshold_shift_V": -0.915, "largest_force_left_eV_per_angstrom": 0.074, "dopants": {"Cs": {"effective_coordination_number": 5.17, "oxygen_bond_angstrom": 3.172, "share_of_its_oxygens_on_Si": 0.69, "share_of_its_oxygens_on_Hf": 0.31}, "Pb": {"effective_coordination_number": 3.47, "oxygen_bond_angstrom": 2.294, "share_of_its_oxygens_on_Si": 0.2, "share_of_its_oxygens_on_Hf": 0.8}}, "Si_O_Si_bridges": 46, "oxygens_on_one_Si": 4, "O_O_bonds": 0}, "structure_from_the_learned_potentials": {"cell_angstrom": [10.5, 10.5, 30.0], "elements": "Si Si O O Si O O Si O Si Si Si O O O O Si Si O O O O Si O O O O O Si O Si O O O O O Si O Si O Si O O O O O O O O O Si O Si Si Si Si O Si O O O O O Si Si O O O O O O Si O O O O O O Hf O O O O O Hf O O Hf O Hf O O Hf O O O Hf Hf O Hf Hf O O Hf O O O O Hf Hf O Hf Hf Hf O O O O Hf O O O O O O O Hf O Hf Hf O O Hf O O O O Hf Hf Hf O Hf O O O Pb Cs O O O Pb O O Pb O Cs Pb Pb Pb", "tags": "100111101110010111010010101001011010100111000111111010001110000100111010112212212112222221111121121222211212222121211112221111112122212121211122111111111111111", "positions_angstrom": [[7.156, 4.487, 13.006], [10.06, 7.42, 6.341], [2.42, 7.739, 7.48], [3.664, 8.097, 9.788], [0.641, 10.5, 13.774], [0.623, 3.498, 9.46], [6.23, 5.754, 9.988], [6.4, 3.985, 6.888], [5.642, 10.207, 10.678], [2.481, 1.54, 11.899], [8.31, 2.459, 11.421], [7.18, 6.887, 6.035], [9.618, 8.591, 7.393], [4.072, 1.342, 12.022], [2.889, 2.609, 8.404], [0.645, 9.27, 9.806], [0.557, 3.524, 11.069], [7.544, 4.91, 9.533], [6.654, 5.325, 5.945], [0.137, 5.005, 11.557], [2.307, 5.9, 5.684], [6.117, 7.909, 5.304], [5.032, 5.274, 10.982], [0.992, 3.598, 6.878], [4.136, 4.285, 10.062], [8.722, 7.001, 5.475], [9.785, 7.546, 11.445], [6.251, 1.048, 8.452], [8.091, 9.01, 7.758], [5.714, 4.528, 12.243], [3.432, 8.661, 8.33], [1.972, 0.759, 10.599], [1.887, 0.963, 13.29], [0.709, 1.144, 8.325], [7.748, 3.609, 10.457], [4.889, 4.062, 7.457], [9.379, 5.995, 11.32], [2.571, 5.163, 8.158], [4.986, 8.916, 5.929], [1.842, 7.763, 11.66], [1.497, 0.048, 9.237], [0.155, 9.742, 12.391], [0.806, 8.001, 5.437], [0.138, 6.085, 7.102], [6.625, 2.439, 6.306], [5.847, 0.014, 13.436], [7.785, 1.081, 10.804], [8.185, 5.629, 12.388], [9.922, 2.445, 11.513], [8.83, 5.844, 9.797], [3.426, 7.877, 11.352], [2.778, 10.134, 8.322], [0.502, 8.609, 11.302], [1.266, 2.675, 8.213], [3.678, 4.028, 8.524], [6.469, 0.862, 6.827], [4.186, 6.481, 11.665], [4.959, 10.429, 12.157], [7.745, 2.953, 12.87], [7.447, 4.266, 8.087], [7.717, 10.283, 6.771], [4.834, 8.659, 7.536], [3.55, 8.438, 5.243], [6.844, 0.25, 9.768], [1.484, 5.181, 6.932], [7.299, 7.582, 7.521], [1.962, 3.083, 11.763], [7.786, 9.519, 9.26], [9.984, 0.812, 14.506], [5.354, 0.035, 5.902], [3.945, 9.118, 12.232], [2.321, 7.546, 5.865], [2.582, 9.621, 19.057], [10.288, 4.183, 20.436], [3.678, 4.399, 24.706], [6.124, 7.893, 24.754], [0.072, 9.6, 19.039], [6.444, 6.141, 22.942], [7.56, 0.893, 23.222], [10.35, 7.868, 20.8], [3.723, 6.138, 22.746], [0.808, 1.152, 17.294], [0.04, 6.166, 18.939], [8.977, 9.641, 22.745], [7.561, 4.392, 23.228], [8.931, 7.893, 24.703], [3.677, 0.894, 24.697], [2.312, 7.89, 23.224], [6.119, 0.889, 24.747], [10.23, 5.978, 16.677], [5.375, 6.285, 19.082], [7.873, 7.908, 21.148], [9.171, 9.678, 20.574], [7.88, 6.235, 19.161], [8.925, 0.895, 24.698], [7.875, 9.445, 19.065], [1.428, 4.549, 19.242], [10.225, 6.141, 24.331], [2.618, 6.206, 19.127], [2.312, 4.392, 23.228], [4.977, 9.639, 24.325], [6.442, 2.643, 22.94], [1.197, 9.642, 22.944], [6.664, 4.58, 19.211], [5.125, 7.889, 21.056], [6.123, 4.388, 24.757], [6.916, 4.698, 14.569], [8.971, 2.646, 22.746], [4.974, 6.14, 24.333], [2.309, 0.893, 23.226], [3.722, 2.649, 22.747], [9.264, 6.111, 20.608], [7.564, 7.891, 23.227], [3.738, 2.582, 20.681], [1.193, 6.14, 22.936], [7.862, 0.847, 21.101], [9.458, 4.055, 16.223], [5.232, 9.269, 18.947], [8.905, 2.618, 20.643], [8.929, 4.399, 24.703], [3.725, 9.639, 22.741], [1.192, 2.642, 22.936], [2.536, 0.82, 21.093], [2.602, 7.894, 21.024], [2.606, 4.455, 21.094], [10.288, 1.172, 20.354], [1.274, 7.902, 19.287], [4.949, 1.025, 20.291], [10.224, 9.64, 24.333], [3.971, 6.164, 20.606], [0.874, 7.889, 24.753], [0.868, 0.893, 24.755], [4.974, 2.642, 24.332], [5.026, 4.102, 20.3], [0.872, 4.389, 24.754], [7.79, 2.844, 19.007], [3.681, 7.892, 24.696], [3.961, 9.613, 20.558], [10.223, 2.642, 24.33], [6.542, 7.885, 19.604], [2.386, 2.64, 19.155], [1.365, 0.767, 19.169], [6.448, 9.64, 22.934], [8.971, 6.143, 22.745], [8.49, 6.866, 16.34], [6.428, 0.675, 18.62], [4.356, 1.79, 15.078], [0.977, 7.788, 17.196], [0.646, 6.2, 14.988], [6.409, 4.401, 17.229], [6.414, 6.335, 16.114], [7.79, 4.457, 21.101], [1.181, 9.403, 14.842], [10.081, 9.778, 16.612], [1.252, 4.477, 17.304], [7.998, 8.779, 13.656], [2.297, 7.51, 15.353], [7.667, 2.974, 16.003], [0.806, 2.89, 15.726]]}, "structure_after_r2SCAN": {"cell_angstrom": [10.5, 10.5, 30.0], "elements": "Si Si O O Si O O Si O Si Si Si O O O O Si Si O O O O Si O O O O O Si O Si O O O O O Si O Si O Si O O O O O O O O O Si O Si Si Si Si O Si O O O O O Si Si O O O O O O Si O O O O O O Hf O O O O O Hf O O Hf O Hf O O Hf O O O Hf Hf O Hf Hf O O Hf O O O O Hf Hf O Hf Hf Hf O O O O Hf O O O O O O O Hf O Hf Hf O O Hf O O O O Hf Hf Hf O Hf O O O Pb Cs O O O Pb O O Pb O Cs Pb Pb Pb", "tags": "100111101110010111010010101001011010100111000111111010001110000100111010112212212112222221111121121222211212222121211112221111112122212121211122111111111111111", "positions_angstrom": [[7.176, 4.489, 13.018], [10.06, 7.42, 6.341], [2.42, 7.739, 7.48], [3.673, 8.085, 9.779], [0.665, 10.436, 13.795], [0.642, 3.495, 9.469], [6.249, 5.747, 9.99], [6.4, 3.985, 6.888], [5.628, 10.209, 10.68], [2.506, 1.524, 11.937], [8.313, 2.446, 11.426], [7.18, 6.887, 6.035], [9.618, 8.591, 7.393], [4.094, 1.33, 12.052], [2.889, 2.609, 8.404], [0.656, 9.278, 9.813], [0.573, 3.501, 11.082], [7.555, 4.892, 9.541], [6.654, 5.325, 5.945], [0.156, 4.988, 11.564], [2.307, 5.9, 5.684], [6.117, 7.909, 5.304], [5.052, 5.267, 10.988], [0.992, 3.598, 6.878], [4.15, 4.286, 10.056], [8.722, 7.001, 5.475], [9.796, 7.528, 11.415], [6.251, 1.048, 8.452], [8.091, 9.01, 7.758], [5.741, 4.538, 12.25], [3.432, 8.661, 8.33], [2.0, 0.763, 10.611], [1.89, 0.919, 13.307], [0.709, 1.144, 8.325], [7.743, 3.582, 10.449], [4.889, 4.062, 7.457], [9.4, 5.973, 11.308], [2.571, 5.163, 8.158], [4.986, 8.916, 5.929], [1.85, 7.725, 11.636], [1.508, 0.061, 9.254], [0.175, 9.689, 12.41], [0.806, 8.001, 5.437], [0.138, 6.085, 7.102], [6.625, 2.439, 6.306], [5.857, -0.084, 13.455], [7.785, 1.068, 10.808], [8.203, 5.621, 12.373], [9.926, 2.425, 11.499], [8.857, 5.804, 9.784], [3.435, 7.868, 11.346], [2.778, 10.134, 8.322], [0.519, 8.585, 11.295], [1.266, 2.675, 8.213], [3.678, 4.028, 8.524], [6.469, 0.862, 6.827], [4.208, 6.48, 11.656], [4.963, 10.42, 12.177], [7.768, 2.956, 12.873], [7.447, 4.266, 8.087], [7.717, 10.283, 6.771], [4.834, 8.659, 7.536], [3.55, 8.438, 5.243], [6.835, 0.244, 9.778], [1.484, 5.181, 6.932], [7.299, 7.582, 7.521], [1.971, 3.06, 11.783], [7.775, 9.515, 9.255], [9.996, 0.706, 14.544], [5.354, 0.035, 5.902], [3.922, 9.121, 12.224], [2.321, 7.546, 5.865], [2.678, 9.565, 19.076], [10.37, 4.122, 20.487], [3.787, 4.336, 24.761], [6.232, 7.83, 24.808], [0.163, 9.532, 19.095], [6.552, 6.078, 22.996], [7.669, 0.83, 23.276], [10.452, 7.797, 20.849], [3.831, 6.075, 22.8], [0.955, 1.034, 17.32], [0.109, 6.106, 18.98], [9.086, 9.578, 22.8], [7.67, 4.329, 23.282], [9.04, 7.83, 24.757], [3.786, 0.831, 24.752], [2.42, 7.827, 23.278], [6.227, 0.826, 24.801], [10.233, 5.865, 16.761], [5.451, 6.224, 19.146], [7.97, 7.842, 21.198], [9.266, 9.616, 20.63], [7.959, 6.172, 19.21], [9.034, 0.832, 24.753], [7.973, 9.375, 19.128], [1.506, 4.475, 19.299], [10.334, 6.078, 24.385], [2.692, 6.129, 19.174], [2.421, 4.329, 23.282], [5.085, 9.576, 24.38], [6.551, 2.58, 22.994], [1.306, 9.579, 22.998], [6.746, 4.518, 19.271], [5.218, 7.84, 21.117], [6.231, 4.325, 24.812], [6.984, 4.727, 14.581], [9.079, 2.583, 22.8], [5.083, 6.076, 24.388], [2.417, 0.83, 23.281], [3.83, 2.586, 22.802], [9.339, 6.06, 20.661], [7.672, 7.828, 23.282], [3.82, 2.522, 20.737], [1.302, 6.077, 22.991], [7.949, 0.782, 21.152], [9.47, 3.955, 16.291], [5.318, 9.209, 18.979], [8.994, 2.561, 20.706], [9.038, 4.336, 24.758], [3.834, 9.576, 22.796], [1.3, 2.578, 22.991], [2.629, 0.746, 21.139], [2.697, 7.838, 21.056], [2.689, 4.396, 21.147], [10.363, 1.113, 20.388], [1.363, 7.834, 19.329], [5.037, 0.972, 20.323], [10.333, 9.577, 24.387], [4.047, 6.104, 20.656], [0.982, 7.826, 24.808], [0.976, 0.83, 24.81], [5.082, 2.578, 24.387], [5.103, 4.037, 20.352], [0.981, 4.326, 24.808], [7.846, 2.773, 19.091], [3.79, 7.829, 24.75], [4.053, 9.558, 20.594], [10.332, 2.579, 24.385], [6.618, 7.827, 19.664], [2.452, 2.575, 19.223], [1.45, 0.701, 19.224], [6.556, 9.577, 22.988], [9.08, 6.08, 22.8], [8.541, 6.81, 16.416], [6.582, 0.64, 18.697], [3.982, 0.262, 15.708], [1.056, 7.714, 17.221], [0.623, 6.085, 15.044], [6.514, 4.365, 17.283], [6.461, 6.284, 16.191], [7.876, 4.403, 21.154], [1.274, 9.346, 14.843], [10.156, 9.697, 16.668], [1.276, 4.378, 17.366], [8.036, 8.716, 13.677], [2.283, 7.348, 15.349], [7.629, 2.922, 15.947], [0.858, 2.831, 15.765]]}, "run_times": ["melt and quench of 2 cells with the learned potential PET-MAD, 64 runs (159 atoms): 3,173 to 6,071 s each on 4 vCPUs (AMD EPYC).", "r²SCAN relaxation, 127 runs (159 atoms): 117 to 1,198 s each on 16 vCPUs (AMD EPYC, Intel Xeon).", "HSE06 single point, 4 runs (159 atoms): 474 to 796 s each on 16 vCPUs (AMD EPYC, Intel Xeon)."]}